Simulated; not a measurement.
{"formula": "LaNiGa", "space_group": "Pnma", "property": "plasma frequency and Fermi velocity", "method": {"name": "r²SCAN", "program": "The DFT code and BoltzTraP2 26.3.1", "known_error": "In our tests on 28 metals, its plasma frequencies missed the measured ones by 13% in the median and were mostly too high, most of all in the magnets Fe and FeSn, at 1.7 and 2.6 times the measured."}, "notes": ["BoltzTraP2 interpolated the bands from 7182 irreducible k-points. The sums over the Fermi surface are at 300 K, without spin–orbit coupling. The plasma frequency is Drude's, unscreened. All electrons are taken to have one mean free path λ, which isn't calculated. Correlations that make electrons heavier are left out."], "caution": "The crystal's structure or ground state is in some doubt; see the notes after the results.", "values": {"plasma_frequency_eV": 2.72, "rms_fermi_velocity_1e5_m_per_s": 3.04, "resistivity_times_mean_free_path_1e-16_ohm_m2": 21.7, "lowest_plasma_frequency_eV": 2.39, "highest_plasma_frequency_eV": 2.92, "resistivity_times_mean_free_path_along_best_axis_1e-16_ohm_m2": 19.3, "resistivity_times_mean_free_path_along_worst_axis_1e-16_ohm_m2": 27.4}, "structure": {"cell": {"a": 7.529, "b": 4.624, "c": 6.749}, "sites": [["La", "4c", 0.0352, 0.25, 0.1768], ["Ni", "4c", 0.3502, 0.25, 0.9192], ["Ga", "4c", 0.1778, 0.25, 0.6096]], "relaxed_in": "r²SCAN", "starting_structure": "a guess, made by putting other elements into a known structure and scaling its cell"}, "ground_state": {"method": "r²SCAN", "program": "dft", "energy_above_hull_meV_per_atom": 41, "magnetic_order": "none"}, "notes_on_the_results": {"notes": ["The plasma frequency is 2.92 eV along a, 2.84 along b and 2.39 along c, with a root mean square of 2.72. On their own k-mesh, these sums have 0.60 states per eV and atom at the Fermi level.", "The resistivity times λ is 19.3 × 10⁻¹⁶ Ω m² along a, 19.9 along b and 27.4 along c, with a harmonic mean of 21.7.", "The remaining notes are on the crystal's structure and ground state.", "The crystal's relaxation moved far from the starting structure.", "The crystal lies 41 meV per atom above another structure of this formula, one from the Materials Project in space group P2_1/c."]}, "run_times": {"this_property": ["r²SCAN single point with band energies, 18 runs (12 atoms, 180 k-points): from 12 s (bands at 320 k-points) to 2.2 min (bands at 1,197 k-points) on 16 vCPUs, summing to 15 min.", "BoltzTraP2, band interpolation and Boltzmann transport, 5 runs (12 atoms, 8 bands): from 2 s (69 irreducible k-points) to 38 s (2,610 irreducible k-points) on 4 vCPUs (Intel Xeon), summing to 52 s.", "BoltzTraP2, band interpolation and Boltzmann transport (12 atoms, 8 bands, 7,182 irreducible k-points): 2.9 min on 32 vCPUs (AMD EPYC).", "Together these used 5.5 vCPU-hours."]}}